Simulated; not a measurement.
{"material": "amorphous Be₀.₇Ta₀.₃O₀.₈₈N₀.₃₈ on 4H-SiC", "family": "amorphous insulators on GaN and silicon carbide", "design": {"channel": "4H-SiC", "host": "Be", "guest": "Ta", "share": 0.3, "nitrogen": 0.3}, "what": "one cell of amorphous Be₀.₇Ta₀.₃O₀.₈₈N₀.₃₈", "formula": "Be40Ta17N21O51", "method": "Quenched from the melt with the learned potential PET-MAD, which also gave the vibrations, and relaxed with its cell in r²SCAN (our DFT code). The gap with vibrations is from one snapshot, so its difference from the gap at rest is noisy. A gap is at Γ. It passes over one filled level for every 20 anions, and up to as many empty ones that are spread over fewer than ten atoms. The optical permittivity is from r²SCAN in VASP.", "check_against_measurements": {"summary": "Barriers for holes were compared with 18 photoemission values from three groups, mostly of simple oxides on GaN. A change of insulator within one group's values was 0.63 eV off, against 1.03 eV for predicting no change, but among the metal oxides alone it was hardly better than predicting no change. Barriers for electrons failed the same check (1.6 eV off, no better than no change), and oxynitrides, the interface's own dipole and the other properties are unchecked.", "properties": {"barrier for holes": {"bar": "missed, with an error in a change of 0.63 eV, where 0.5 was allowed and predicting no change gives 1.03", "least_change_taken_as_resolved": "0.65 eV"}}, "failed": {"barrier for electrons": "an error in a change of 1.63 eV, against a bar of 0.50 and 1.60 for predicting no change"}}, "known_limit": "Against 12 measured cases on GaN and SiC, ten of this method's conduction edges were within about 0.8 eV, as often high as low. MgO's was about 3 eV too low, and that of an oxide of Al and Ti 1.5 eV too high. So a change in the barrier for electrons between insulators was no better than predicting none.", "caveats": ["By our own rule, a cell is partly crystallised if its cations' strongest Bragg peak is over half a perfect crystal's. Glassy ones have 0.15 to 0.4 of it, and some lie between.", "The hybrid's gaps of these glasses can miss those of real films by about 2 eV either way. Silica's is 9.9 eV against a measured 8.9 (Afanas'ev and Stesmans, 2000), and MgO's barriers on GaN are 2.3 eV for holes and 0.1 for electrons, against a measured 1.2 and 2.8 (Supardan and colleagues, 2019)."], "quench_ps": 14.7, "partly_crystallised": false, "density_g_cm3": 5.101, "optical_permittivity_zz": 3.908, "gap_ev": {"r2scan": 3.191, "hse06": 4.035, "dielectric_dependent_pbe0": 4.833, "dielectric_dependent_pbe0_with_vibrations": 4.66}, "cations": {"Be": {"anions_around": 3.425, "median_bond_angstrom": 1.605}, "Ta": {"anions_around": 5.647, "median_bond_angstrom": 2.007}}, "largest_force_left_ev_angstrom": 0.032, "structure_from_learned_potential": {"lattice_angstrom": [[11.398, 0.0, 0.0], [0.0, 11.398, 0.0], [0.0, 0.0, 11.398]], "sites_fractional": [["O", 0.9087, 0.3785, 0.0729], ["Ta", 0.7202, 0.4122, 0.7865], ["O", 0.0629, 0.2297, 0.7325], ["Be", 0.6242, 0.4201, 0.3011], ["O", 0.3454, 0.3555, 0.6887], ["O", 0.6964, 0.4613, 0.1771], ["O", 0.9367, 0.0275, 0.0597], ["O", 0.2433, 0.2717, 0.8819], ["Be", 0.8014, 0.4667, 0.4487], ["Be", 0.3774, 0.8088, 0.0725], ["O", 0.3866, 0.8814, 0.7759], ["O", 0.4693, 0.6726, 0.8491], ["N", 0.6936, 0.6952, 0.3082], ["O", 0.5504, 0.4493, 0.7302], ["Ta", 0.5847, 0.9847, 0.0067], ["O", 0.4588, 0.1674, 0.4852], ["Be", 0.0147, 0.3102, 0.0025], ["O", 0.7027, 0.1533, 0.4717], ["Be", 0.1865, 0.6842, 0.9378], ["Be", 0.3918, 0.4711, 0.358], ["Be", 0.3915, 0.8008, 0.8862], ["Be", 0.4817, 0.3424, 0.6856], ["Ta", 0.2918, 0.765, 0.3289], ["Be", 0.2254, 0.1773, 0.9877], ["Be", 0.7521, 0.2472, 0.3777], ["Be", 0.9986, 0.9129, 0.3925], ["N", 0.513, 0.1074, 0.9183], ["Be", 0.4531, 0.1352, 0.6189], ["Ta", 0.0082, 0.6978, 0.2434], ["Be", 0.1448, 0.9446, 0.2452], ["O", 0.3649, 0.8353, 0.2051], ["O", 0.1405, 0.2971, 0.0695], ["O", 0.8154, 0.6068, 0.5076], ["O", 0.1849, 0.6662, 0.2398], ["Be", 0.9748, 0.966, 0.1701], ["O", 0.9378, 0.9924, 0.4951], ["O", 0.8184, 0.1758, 0.2806], ["O", 0.9885, 0.009, 0.8111], ["N", 0.544, 0.6189, 0.0795], ["Be", 0.5103, 0.8871, 0.7168], ["Ta", 0.7186, 0.3457, 0.0436], ["N", 0.137, 0.3878, 0.5408], ["N", 0.7407, 0.4802, 0.9389], ["O", 0.3323, 0.1282, 0.703], ["Be", 0.5031, 0.2874, 0.2329], ["Be", 0.4598, 0.2052, 0.0138], ["Be", 0.7708, 0.8241, 0.9902], ["Be", 0.6755, 0.611, 0.425], ["O", 0.4822, 0.4333, 0.2594], ["Be", 0.383, 0.0131, 0.7474], ["O", 0.9615, 0.2103, 0.9203], ["O", 0.2907, 0.7643, 0.979], ["O", 0.7414, 0.8385, 0.5113], ["O", 0.1482, 0.0643, 0.9426], ["Ta", 0.2251, 0.4311, 0.9597], ["N", 0.0717, 0.8628, 0.1313], ["Ta", 0.4696, 0.4712, 0.0818], ["O", 0.7434, 0.9444, 0.3367], ["O", 0.673, 0.4762, 0.4115], ["Ta", 0.7056, 0.6504, 0.1544], ["Be", 0.1291, 0.3213, 0.2036], ["O", 0.3911, 0.2207, 0.2758], ["Be", 0.3849, 0.252, 0.4089], ["Be", 0.7402, 0.1324, 0.1839], ["Be", 0.9172, 0.6602, 0.4331], ["O", 0.1544, 0.859, 0.359], ["N", 0.401, 0.432, 0.9271], ["Ta", 0.9573, 0.5336, 0.0119], ["N", 0.9227, 0.7885, 0.3594], ["Be", 0.7721, 0.8092, 0.3697], ["O", 0.6151, 0.2756, 0.3249], ["O", 0.9109, 0.6219, 0.8779], ["O", 0.2132, 0.0655, 0.2375], ["O", 0.869, 0.3714, 0.7381], ["N", 0.3451, 0.572, 0.6285], ["N", 0.87, 0.7914, 0.7159], ["O", 0.2374, 0.5674, 0.8541], ["O", 0.5942, 0.6546, 0.5318], ["Be", 0.9774, 0.3156, 0.8083], ["O", 0.7324, 0.5856, 0.7409], ["N", 0.3738, 0.6123, 0.3739], ["N", 0.5501, 0.3044, 0.0819], ["Be", 0.3172, 0.142, 0.1959], ["Be", 0.579, 0.1922, 0.4335], ["O", 0.3648, 0.8136, 0.4813], ["O", 0.8966, 0.8449, 0.9372], ["Be", 0.0527, 0.1316, 0.8379], ["O", 0.3037, 0.4836, 0.1137], ["O", 0.7019, 0.7142, 0.9451], ["N", 0.1148, 0.5689, 0.0459], ["N", 0.0597, 0.2511, 0.3028], ["Ta", 0.4281, 0.6659, 0.5204], ["Be", 0.2853, 0.4143, 0.5671], ["Be", 0.6954, 0.929, 0.2162], ["O", 0.7772, 0.1874, 0.0654], ["Be", 0.9559, 0.7454, 0.8411], ["O", 0.6369, 0.041, 0.1632], ["Be", 0.8871, 0.1381, 0.0065], ["Be", 0.9216, 0.25, 0.3167], ["Be", 0.7677, 0.6162, 0.8758], ["N", 0.6917, 0.2643, 0.8689], ["N", 0.4934, 0.8474, 0.9939], ["N", 0.7588, 0.0473, 0.6752], ["Ta", 0.0476, 0.4068, 0.3986], ["Be", 0.2958, 0.2453, 0.7588], ["O", 0.6138, 0.8055, 0.7091], ["N", 0.8852, 0.6367, 0.1337], ["Be", 0.089, 0.2985, 0.6286], ["N", 0.0015, 0.5739, 0.3613], ["N", 0.8785, 0.352, 0.4137], ["Ta", 0.6332, 0.1264, 0.79], ["Ta", 0.4016, 0.5389, 0.7853], ["O", 0.3405, 0.1638, 0.0637], ["Be", 0.1924, 0.5424, 0.177], ["Ta", 0.7799, 0.0046, 0.5047], ["O", 0.156, 0.439, 0.2613], ["O", 0.3588, 0.3794, 0.4506], ["Ta", 0.0591, 0.9191, 0.9736], ["Be", 0.0994, 0.1208, 0.2875], ["O", 0.0895, 0.7762, 0.8813], ["O", 0.5149, 0.0187, 0.682], ["Be", 0.5589, 0.7124, 0.9626], ["Ta", 0.7332, 0.7204, 0.6399], ["Ta", 0.8409, 0.9433, 0.7815], ["O", 0.723, 0.8366, 0.1201], ["N", 0.7106, 0.9793, 0.8962], ["O", 0.0147, 0.0101, 0.2896], ["O", 0.0474, 0.4074, 0.8973], ["O", 0.5486, 0.2282, 0.6802]]}, "structure_after_r2scan": {"lattice_angstrom": [[11.268, -0.161, -0.083], [-0.161, 11.413, -0.184], [-0.083, -0.184, 11.515]], "sites_fractional": [["O", 0.909, 0.3818, 0.0699], ["Ta", 0.7166, 0.4106, 0.7861], ["O", 0.0581, 0.2294, 0.7287], ["Be", 0.6265, 0.4203, 0.2998], ["O", 0.3397, 0.3494, 0.6868], ["O", 0.6997, 0.4634, 0.1782], ["O", 0.9373, 0.0335, 0.0612], ["O", 0.2443, 0.2701, 0.8801], ["Be", 0.8032, 0.4706, 0.4512], ["Be", 0.3919, 0.8021, 0.0711], ["O", 0.39, 0.8751, 0.7752], ["O", 0.4745, 0.6697, 0.845], ["N", 0.6929, 0.692, 0.3145], ["O", 0.5475, 0.4458, 0.7291], ["Ta", 0.5874, 0.9889, 0.0056], ["O", 0.4524, 0.1684, 0.4843], ["Be", 0.0101, 0.3115, 0.9961], ["O", 0.6954, 0.1574, 0.4742], ["Be", 0.1867, 0.6852, 0.9409], ["Be", 0.3931, 0.4674, 0.3564], ["Be", 0.3986, 0.7968, 0.8845], ["Be", 0.4762, 0.337, 0.6858], ["Ta", 0.3058, 0.7649, 0.3219], ["Be", 0.2202, 0.1825, 0.9867], ["Be", 0.7503, 0.2467, 0.3788], ["Be", 0.969, 0.933, 0.3928], ["N", 0.5078, 0.1031, 0.917], ["Be", 0.4483, 0.1312, 0.6165], ["Ta", 0.0185, 0.7034, 0.2602], ["Be", 0.1462, 0.9441, 0.2454], ["O", 0.3881, 0.8299, 0.2035], ["O", 0.1354, 0.296, 0.0642], ["O", 0.8175, 0.6112, 0.5102], ["O", 0.1932, 0.6659, 0.2321], ["Be", 0.9775, 0.9718, 0.1671], ["O", 0.9267, 0.0142, 0.4957], ["O", 0.817, 0.1711, 0.2861], ["O", 0.9806, 0.0087, 0.8061], ["N", 0.5476, 0.6207, 0.082], ["Be", 0.5145, 0.8849, 0.7173], ["Ta", 0.7188, 0.3452, 0.0389], ["N", 0.1333, 0.3884, 0.5403], ["N", 0.7431, 0.4809, 0.9384], ["O", 0.3277, 0.1197, 0.701], ["Be", 0.5024, 0.2891, 0.2304], ["Be", 0.4555, 0.2033, 0.0117], ["Be", 0.7831, 0.8111, 0.0038], ["Be", 0.6741, 0.6101, 0.4286], ["O", 0.4847, 0.4334, 0.2596], ["Be", 0.38, 0.0056, 0.7421], ["O", 0.9526, 0.2084, 0.9151], ["O", 0.3006, 0.7575, 0.9784], ["O", 0.7425, 0.839, 0.5188], ["O", 0.1443, 0.0693, 0.9367], ["Ta", 0.226, 0.4304, 0.9554], ["N", 0.0766, 0.8734, 0.1269], ["Ta", 0.4718, 0.4703, 0.0813], ["O", 0.7335, 0.9398, 0.3445], ["O", 0.6739, 0.476, 0.413], ["Ta", 0.7109, 0.6468, 0.1631], ["Be", 0.1198, 0.3239, 0.1972], ["O", 0.3917, 0.221, 0.2752], ["Be", 0.38, 0.2514, 0.4074], ["Be", 0.7395, 0.1346, 0.1845], ["Be", 0.9224, 0.671, 0.444], ["O", 0.1661, 0.8516, 0.3433], ["N", 0.4038, 0.4377, 0.9259], ["Ta", 0.9609, 0.5372, 0.0135], ["N", 0.9245, 0.7961, 0.3699], ["Be", 0.7702, 0.8089, 0.379], ["O", 0.6155, 0.275, 0.3234], ["O", 0.9139, 0.6241, 0.8834], ["O", 0.2123, 0.0677, 0.2396], ["O", 0.8635, 0.3669, 0.734], ["N", 0.3415, 0.5651, 0.6237], ["N", 0.8769, 0.7858, 0.719], ["O", 0.2361, 0.5586, 0.8458], ["O", 0.5923, 0.6513, 0.5342], ["Be", 0.9715, 0.3133, 0.8044], ["O", 0.7327, 0.5843, 0.7428], ["N", 0.3753, 0.6089, 0.3733], ["N", 0.5483, 0.3032, 0.0822], ["Be", 0.3147, 0.1433, 0.1931], ["Be", 0.5727, 0.1935, 0.4296], ["O", 0.3694, 0.8121, 0.4803], ["O", 0.896, 0.8463, 0.9365], ["Be", 0.0458, 0.1319, 0.8336], ["O", 0.3035, 0.4748, 0.1133], ["O", 0.7067, 0.7117, 0.9467], ["N", 0.1234, 0.5725, 0.0369], ["N", 0.0603, 0.2536, 0.3013], ["Ta", 0.4249, 0.6644, 0.521], ["Be", 0.2842, 0.4168, 0.5658], ["Be", 0.6975, 0.9255, 0.2194], ["O", 0.7755, 0.1897, 0.069], ["Be", 0.9585, 0.7464, 0.8425], ["O", 0.6411, 0.0354, 0.165], ["Be", 0.8811, 0.1362, 0.0039], ["Be", 0.9218, 0.2491, 0.3198], ["Be", 0.771, 0.6142, 0.8775], ["N", 0.6871, 0.2666, 0.8719], ["N", 0.5047, 0.8446, 0.99], ["N", 0.7553, 0.0478, 0.6794], ["Ta", 0.0485, 0.4123, 0.3981], ["Be", 0.2899, 0.2382, 0.7553], ["O", 0.6265, 0.8131, 0.7165], ["N", 0.8972, 0.6373, 0.1428], ["Be", 0.0821, 0.3001, 0.6269], ["N", 0.0109, 0.5857, 0.3747], ["N", 0.8794, 0.3565, 0.4128], ["Ta", 0.6278, 0.1242, 0.7911], ["Ta", 0.3987, 0.5366, 0.7804], ["O", 0.3355, 0.1652, 0.063], ["Be", 0.1929, 0.5418, 0.17], ["Ta", 0.7675, 0.01, 0.5098], ["O", 0.1426, 0.446, 0.2518], ["O", 0.3557, 0.3793, 0.4481], ["Ta", 0.0585, 0.9238, 0.9733], ["Be", 0.0998, 0.1233, 0.2891], ["O", 0.0942, 0.779, 0.8833], ["O", 0.5118, 0.0133, 0.6757], ["Be", 0.5656, 0.7089, 0.9635], ["Ta", 0.7378, 0.7167, 0.6436], ["Ta", 0.8319, 0.9393, 0.7817], ["O", 0.7377, 0.8312, 0.1295], ["N", 0.7134, 0.9924, 0.8982], ["O", 0.0132, 0.0103, 0.2921], ["O", 0.0436, 0.4054, 0.8952], ["O", 0.5432, 0.2249, 0.6831]]}, "run_times": ["r²SCAN and HSE06 on the channel's crystal in our DFT code (8 atoms): 8 s on 16 vCPUs (Intel Xeon).", "melt, quench and vibrations of the glass with PET-MAD, 6 runs (129 atoms): 2,980 to 4,821 s each on 4 vCPUs (AMD EPYC).", "r²SCAN relaxation of the glass in our DFT code, 6 runs (129 atoms): 177 to 605 s each on 16 vCPUs (AMD EPYC, Intel Xeon).", "levels of the glass in our DFT code, once with HSE06 and twice with dielectric-dependent PBE0, 6 runs (129 atoms): 220 to 922 s each on 16 vCPUs (AMD EPYC, Intel Xeon).", "melt and quench of the insulator on the channel with PET-MAD, 10 runs (300 atoms): 934 to 1,247 s each on 16 vCPUs (AMD EPYC, Intel Xeon).", "r²SCAN relaxation of the stack in our DFT code, 10 runs (396 atoms): 188 to 365 s each on 16 vCPUs (AMD EPYC, Intel Xeon)."]}